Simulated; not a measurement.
{"formula": "ZrPd4Zn5", "space_group": "P4/mmm", "property": "Bader charges", "method": {"name": "r²SCAN, with Bader's analysis of the density", "program": "our DFT code", "known_error": "In our tests on over 100 crystals, our DFT code's and VASP's mean charges of an element differed by 0.01 e in the median, and by about 0.3 e at most, in perchlorates, where our DFT code's match a calculation with all the electrons."}, "notes": ["Sites are numbered by element in the order of the structure's list, and are given only where an element's atoms differ by 0.05 e or more.", "A Bader charge is not an oxidation state: in a salt it's usually smaller, and in an alloy it also counts how the atoms share the space.", "Our own script averages the atoms' charges, and gives any maximum of the density on a bond between two like atoms of a non-metal or metalloid to those atoms.", "Electrons between the atoms, as in an electride, count as an atom's unless the density has a maximum there."], "values": {"mean_charges_e": {"Zr": 1.05, "Pd": -0.51, "Zn": 0.2}, "charges_of_unlike_sites_e": {"Pd1": -0.55, "Pd2": -0.47, "Zn1": 0.48, "Zn2": -0.21, "Zn3": 0.47}, "mean_basin_volumes_Å3": {"Zr": 16.5, "Pd": 17.0, "Zn": 12.7}}, "structure": {"cell": {"a": 3.099, "c": 15.393}, "sites": [["Zr", "1a", 0, 0, 0], ["Pd", "2g", 0, 0, 0.2154], ["Pd", "2g", 0, 0, 0.4051], ["Zn", "1d", 0.5, 0.5, 0.5], ["Zn", "2h", 0.5, 0.5, 0.1228], ["Zn", "2h", 0.5, 0.5, 0.3096]], "relaxed_in": "r²SCAN", "starting_structure": "a calculated one from the Alexandria database"}, "ground_state": {"method": "r²SCAN", "program": "our DFT code", "energy_above_hull_meV_per_atom": 42, "magnetic_order": "none"}, "run_times": {"this_property": ["Our DFT code, r²SCAN single point with Bader charges (10 atoms, 576 k-points): 33 s on 4 vCPUs (AMD EPYC)."]}}